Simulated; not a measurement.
{"formula": "K2Ca2WO6", "space_group": "C2/m", "property": "electric field gradients and quadrupole couplings", "method": {"name": "r²SCAN", "program": "dft", "known_error": "In our tests on 74 crystals, 83 quadrupole couplings of various elements lay typically 10% from the measured ones, and within 25% four times in five, though small ones can be far off."}, "notes": ["The gradients are for atoms at rest. Vzz is the tensor's principal value of largest size. A coupling is the size of eQVzz/h, for the isotope's tabulated quadrupole moment Q (Stone, IAEA, INDC(NDS)-0833, 2021). A site's number counts its element's sites in the structure's order.", "Spin–orbit coupling is left out, which can move the gradients at and beside W. In our tests it moved some heavy elements' by next to nothing, and Bi's in Bi₂Se₃ by over half.", "We haven't compared a gradient at W with measurement, so the known error doesn't cover it.", "The remaining notes are on the crystal's structure and ground state.", "In a wide-gap oxide of Ti, V, Nb, Ta, Mo or W, the gap in r²SCAN is typically 0 to 15% below the measured edge of absorption, by our tests."], "values": {"sites": {"K": {"Vzz_1e21_V_per_m2": -3.9, "asymmetry": 0.21, "Vzz_axis": "at 47° to its shortest bond (to O)", "isotope": "39K", "quadrupole_coupling_size_MHz": 5.69, "highest_NQR_line_MHz": 2.87}, "Ca": {"Vzz_1e21_V_per_m2": 3.15, "asymmetry": 0.08, "isotope": "43Ca", "quadrupole_coupling_size_MHz": 3.1, "highest_NQR_line_MHz": 0.665}, "W": {"Vzz_1e21_V_per_m2": 8.4, "asymmetry": 0.01}, "O1": {"Vzz_1e21_V_per_m2": 1.14, "asymmetry": 0.44, "isotope": "17O", "quadrupole_coupling_size_MHz": 0.706, "highest_NQR_line_MHz": 0.204}, "O2": {"Vzz_1e21_V_per_m2": 1.48, "asymmetry": 0.35, "isotope": "17O", "quadrupole_coupling_size_MHz": 0.918, "highest_NQR_line_MHz": 0.269}}}, "structure": {"cell": {"a": 5.806, "b": 9.774, "c": 6.471, "beta": 107.36}, "sites": [["K", "4g", 0, 0.1712, 0], ["Ca", "4h", 0, 0.3365, 0.5], ["W", "2c", 0, 0, 0.5], ["O", "4i", 0.2172, 0, 0.3236], ["O", "8j", 0.197, 0.1436, 0.6742]], "relaxed_in": "r²SCAN", "starting_structure": "a calculated one from the Alexandria database"}, "ground_state": {"method": "r²SCAN", "program": "dft", "energy_above_hull_meV_per_atom": 49, "magnetic_order": "none"}, "run_times": {"this_property": ["r²SCAN single point with electric field gradients (11 atoms, 245 k-points): 21 s on 4 vCPUs (Intel Xeon)."]}}